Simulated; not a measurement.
{"formula": "La8CoRh3", "space_group": "R-3m", "property": "Bader charges", "method": {"name": "r²SCAN, with Bader's analysis of the density", "program": "our DFT code", "known_error": "In our tests on over 100 crystals, our DFT code's and VASP's mean charges of an element differed by 0.01 e in the median, and by about 0.3 e at most, in perchlorates, where our DFT code's match a calculation with all the electrons."}, "notes": ["A Bader charge is not an oxidation state: in a salt it's usually smaller, and in an alloy it also counts how the atoms share the space.", "Our own script averages the atoms' charges, and gives any maximum of the density on a bond between two like atoms of a non-metal or metalloid to those atoms.", "The remaining notes are on the crystal's structure and ground state.", "r²SCAN puts the magnetic metals Cr, Fe and Co too low in energy beside many of their compounds, so one that has been made can seem unstable, most of all where that element is among its competing phases."], "caution": "Some of these results are doubtful; see the notes after them.", "values": {"mean_charges_e": null}, "structure": {"cell": {"a": 8.455, "c": 18.366}, "sites": [["La", "6c", 0, 0, 0.2533], ["La", "18h", 0.1618, 0.8382, 0.0801], ["Co", "3a", 0, 0, 0], ["Rh", "9e", 0.5, 0, 0]], "relaxed_in": "r²SCAN", "starting_structure": "a calculated one from the Alexandria database"}, "ground_state": {"method": "r²SCAN", "program": "our DFT code", "energy_above_hull_meV_per_atom": 47, "magnetic_order": "ferromagnetic", "kind_of_order_is_decided_in_this_method": false}, "notes_on_the_results": {"notes": ["A run for this analysis departs from the ground state's: a moment differs by 3.12 μB. So one of the two isn't converged, or they are in different states. For that reason its figures, which follow, don't count as the crystal's values.", "Bader charges, in e, as each element's mean: La +0.92, Co −1.71 and Rh −1.88.", "The atoms' regions have mean volumes, in Å³, of: La 31.8, Co 26.9 and Rh 32.7.", "The remaining notes are on the crystal's structure and ground state.", "The magnetic order is undecided, since the lowest states are too close to rank with confidence. DFT often gives a metal weak moments that the real one lacks, so this one's may not be real."]}, "run_times": {"this_property": ["Our DFT code, r²SCAN single point with Bader charges (12 atoms, 7×7×7 k-mesh, spin-polarised): 12 min on 16 vCPUs (AMD EPYC)."]}}